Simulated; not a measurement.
{"material": "amorphous Hf₀.₆Ti₀.₄O₁.₄₅N₀.₃₆ on GaN", "family": "amorphous insulators on GaN and silicon carbide", "design": {"channel": "GaN", "host": "Hf", "guest": "Ti", "share": 0.4, "nitrogen": 0.2}, "what": "one periodic stack of amorphous Hf₀.₆Ti₀.₄O₁.₄₅N₀.₃₆ and GaN(0001), with two interfaces", "formula": "Ga120Hf24Ti16H18N136O65", "method": "Quenched from the melt with the learned potential PET-MAD, and partly relaxed in r²SCAN with the channel's inner planes held. The barriers use this stack's line-up, HSE06 edges for the channel, and dielectric-dependent PBE0 edges for the vibrating glass. The channel is two mirrored halves, whose backs are capped with hydrogen and face each other across a gap.", "check_against_measurements": {"summary": "Barriers for holes were compared with 18 photoemission values from three groups, mostly of simple oxides on GaN. A change of insulator within one group's values was 0.63 eV off, against 1.03 eV for predicting no change, but among the metal oxides alone it was hardly better than predicting no change. Barriers for electrons failed the same check (1.6 eV off, no better than no change), and oxynitrides, the interface's own dipole and the other properties are unchecked.", "properties": {"barrier for holes": {"bar": "missed, with an error in a change of 0.63 eV, where 0.5 was allowed and predicting no change gives 1.03", "least_change_taken_as_resolved": "0.65 eV"}}, "failed": {"barrier for electrons": "an error in a change of 1.63 eV, against a bar of 0.50 and 1.60 for predicting no change"}}, "known_limit": "Against 12 measured cases on GaN and SiC, ten of this method's conduction edges were within about 0.8 eV, as often high as low. MgO's was about 3 eV too low, and that of an oxide of Al and Ti 1.5 eV too high. So a change in the barrier for electrons between insulators was no better than predicting none.", "caveats": ["By our own rule, a cell is partly crystallised if its cations' strongest Bragg peak is over half a perfect crystal's. Glassy ones have 0.15 to 0.4 of it, and some lie between.", "The hybrid's gaps of these glasses can miss those of real films by about 2 eV either way. Silica's is 9.9 eV against a measured 8.9 (Afanas'ev and Stesmans, 2000), and MgO's barriers on GaN are 2.3 eV for holes and 0.1 for electrons, against a measured 1.2 and 2.8 (Supardan and colleagues, 2019)."], "against_photoemission": "This very pair wasn't compared. In the check's HfO₂ on GaN, the barrier for holes is 0.31 eV above the median of 2 series of measurements (whose values span 1.3 eV). Nitrogen moves the valence edge, and this design may miss by another amount.", "quench_ps": 13.8, "partly_crystallised": false, "strongest_bragg_peak_of_the_cations": 0.238, "barriers_ev": {"electrons": 0.662, "holes": 0.212}, "r2scan_gap_at_one_k_point_ev": 2.092, "largest_force_left_ev_angstrom": 0.071, "structure_from_learned_potential": {"lattice_angstrom": [[9.567, 5.524, 0.0], [-9.567, 5.524, 0.0], [0.0, 0.0, 44.412]], "sites_fractional": [["Ga", 0.0074, 0.504, 0.6327], ["Ga", 0.1773, 0.8375, 0.6316], ["Ga", 0.0078, 1.0, 0.6291], ["Ga", 0.1712, 0.3351, 0.6295], ["Ga", 0.3382, 0.668, 0.63], ["Ga", 0.3399, 0.1699, 0.6319], ["Ga", 0.5058, 0.5019, 0.6295], ["Ga", 0.6734, 0.8383, 0.6331], ["Ga", 0.5061, 0.0005, 0.632], ["Ga", 0.6694, 0.3364, 0.6324], ["Ga", 0.8471, 0.6698, 0.6298], ["Ga", 0.8359, 0.1653, 0.6333], ["N", 0.1717, 0.6683, 0.6166], ["N", 0.3423, 0.0038, 0.617], ["N", 0.1737, 0.1704, 0.6162], ["N", 0.3382, 0.5016, 0.6167], ["N", 0.5066, 0.8339, 0.6171], ["N", 0.505, 0.3358, 0.6161], ["N", 0.6763, 0.6717, 0.6181], ["N", 0.8383, 0.0014, 0.6173], ["N", 0.6717, 0.1692, 0.6189], ["N", 0.839, 0.4989, 0.6176], ["N", 0.0104, 0.8354, 0.616], ["N", 0.001, 0.334, 0.6181], ["Ga", 0.1667, 0.6668, 0.5731], ["Ga", 0.3345, 0.0005, 0.5734], ["Ga", 0.1683, 0.1674, 0.5727], ["Ga", 0.334, 0.5003, 0.5727], ["Ga", 0.5011, 0.8336, 0.5732], ["Ga", 0.5004, 0.333, 0.5729], ["Ga", 0.6683, 0.6682, 0.5735], ["Ga", 0.8334, 0.0002, 0.5734], ["Ga", 0.6672, 0.167, 0.574], ["Ga", 0.8339, 0.4991, 0.5734], ["Ga", 0.0017, 0.8337, 0.5725], ["Ga", 0.9993, 0.3333, 0.5737], ["N", 0.0, 0.5, 0.5589], ["N", 0.1667, 0.8333, 0.5589], ["N", 0.0, 0.0, 0.5589], ["N", 0.1667, 0.3333, 0.5589], ["N", 0.3333, 0.6667, 0.5589], ["N", 0.3333, 0.1667, 0.5589], ["N", 0.5, 0.5, 0.5589], ["N", 0.6667, 0.8333, 0.5589], ["N", 0.5, 0.0, 0.5589], ["N", 0.6667, 0.3333, 0.5589], ["N", 0.8333, 0.6667, 0.5589], ["N", 0.8333, 0.1667, 0.5589], ["Ga", 0.0, 0.5, 0.5148], ["Ga", 0.1667, 0.8333, 0.5148], ["Ga", 0.0, 0.0, 0.5148], ["Ga", 0.1667, 0.3333, 0.5148], ["Ga", 0.3333, 0.6667, 0.5148], ["Ga", 0.3333, 0.1667, 0.5148], ["Ga", 0.5, 0.5, 0.5148], ["Ga", 0.6667, 0.8333, 0.5148], ["Ga", 0.5, 0.0, 0.5148], ["Ga", 0.6667, 0.3333, 0.5148], ["Ga", 0.8333, 0.6667, 0.5148], ["Ga", 0.8333, 0.1667, 0.5148], ["N", 0.1667, 0.6667, 0.5004], ["N", 0.3333, 1.0, 0.5004], ["N", 0.1667, 0.1667, 0.5004], ["N", 0.3333, 0.5, 0.5004], ["N", 0.5, 0.8333, 0.5004], ["N", 0.5, 0.3333, 0.5004], ["N", 0.6667, 0.6667, 0.5004], ["N", 0.8333, 1.0, 0.5004], ["N", 0.6667, 0.1667, 0.5004], ["N", 0.8333, 0.5, 0.5004], ["N", 0.0, 0.8333, 0.5004], ["N", 1.0, 0.3333, 0.5004], ["Ga", 0.1667, 0.6667, 0.4563], ["Ga", 0.3333, 1.0, 0.4563], ["Ga", 0.1667, 0.1667, 0.4563], ["Ga", 0.3333, 0.5, 0.4563], ["Ga", 0.5, 0.8333, 0.4563], ["Ga", 0.5, 0.3333, 0.4563], ["Ga", 0.6667, 0.6667, 0.4563], ["Ga", 0.8333, 1.0, 0.4563], ["Ga", 0.6667, 0.1667, 0.4563], ["Ga", 0.8333, 0.5, 0.4563], ["Ga", 0.0, 0.8333, 0.4563], ["Ga", 1.0, 0.3333, 0.4563], ["N", 0.0, 0.5, 0.4419], ["N", 0.1667, 0.8333, 0.4419], ["N", 0.0, 0.0, 0.4419], ["N", 0.1667, 0.3333, 0.4419], ["N", 0.3333, 0.6667, 0.4419], ["N", 0.3333, 0.1667, 0.4419], ["N", 0.5, 0.5, 0.4419], ["N", 0.6667, 0.8333, 0.4419], ["N", 0.5, 0.0, 0.4419], ["N", 0.6667, 0.3333, 0.4419], ["N", 0.8333, 0.6667, 0.4419], ["N", 0.8333, 0.1667, 0.4419], ["Ga", 0.0, 0.5, 0.3978], ["Ga", 0.1667, 0.8333, 0.3978], ["Ga", 0.0, 0.0, 0.3978], ["Ga", 0.1667, 0.3333, 0.3978], ["Ga", 0.3333, 0.6667, 0.3978], ["Ga", 0.3333, 0.1667, 0.3978], ["Ga", 0.5, 0.5, 0.3978], ["Ga", 0.6667, 0.8333, 0.3978], ["Ga", 0.5, 0.0, 0.3978], ["Ga", 0.6667, 0.3333, 0.3978], ["Ga", 0.8333, 0.6667, 0.3978], ["Ga", 0.8333, 0.1667, 0.3978], ["N", 0.1667, 0.6667, 0.3834], ["N", 0.3333, 1.0, 0.3834], ["N", 0.1667, 0.1667, 0.3834], ["N", 0.3333, 0.5, 0.3834], ["N", 0.5, 0.8333, 0.3834], ["N", 0.5, 0.3333, 0.3834], ["N", 0.6667, 0.6667, 0.3834], ["N", 0.8333, 1.0, 0.3834], ["N", 0.6667, 0.1667, 0.3834], ["N", 0.8333, 0.5, 0.3834], ["N", 0.0, 0.8333, 0.3834], ["N", 1.0, 0.3333, 0.3834], ["H", 0.3333, 1.0, 0.3605], ["H", 0.1667, 0.1667, 0.3605], ["H", 0.3333, 0.5, 0.3605], ["H", 0.5, 0.8333, 0.3605], ["H", 0.6667, 0.6667, 0.3605], ["H", 0.6667, 0.1667, 0.3605], ["H", 0.8333, 0.5, 0.3605], ["H", 0.0, 0.8333, 0.3605], ["H", 1.0, 0.3333, 0.3605], ["Ga", 0.9961, 0.5055, 0.9992], ["Ga", 0.1667, 0.8398, 0.0014], ["Ga", 0.9936, 0.0021, 0.0017], ["Ga", 0.1609, 0.3377, 0.002], ["Ga", 0.3311, 0.6672, 0.0011], ["Ga", 0.3232, 0.1667, 0.998], ["Ga", 0.4933, 0.498, 0.9974], ["Ga", 0.6616, 0.8332, 0.9992], ["Ga", 0.4979, 0.004, 0.0016], ["Ga", 0.6622, 0.3367, 0.0015], ["Ga", 0.8298, 0.6713, 0.999], ["Ga", 0.8267, 0.1676, 0.0006], ["N", 0.1641, 0.6691, 0.0138], ["N", 0.3322, 0.0061, 0.015], ["N", 0.1588, 0.1687, 0.0151], ["N", 0.332, 0.5022, 0.0147], ["N", 0.4976, 0.8358, 0.0144], ["N", 0.492, 0.3327, 0.0138], ["N", 0.6608, 0.6653, 0.0135], ["N", 0.8253, 0.0001, 0.0147], ["N", 0.6625, 0.1703, 0.0152], ["N", 0.8308, 0.5054, 0.0138], ["N", 0.9967, 0.8344, 0.0143], ["N", 0.9935, 0.3379, 0.0146], ["Ga", 0.1662, 0.6666, 0.0583], ["Ga", 0.3336, 0.0017, 0.0586], ["Ga", 0.1663, 0.1668, 0.0587], ["Ga", 0.3342, 0.5004, 0.0586], ["Ga", 0.5004, 0.8338, 0.0585], ["Ga", 0.4981, 0.3332, 0.0579], ["Ga", 0.6656, 0.6661, 0.0578], ["Ga", 0.832, 0.9999, 0.0586], ["Ga", 0.6664, 0.1672, 0.0589], ["Ga", 0.8334, 0.501, 0.0582], ["Ga", 0.9992, 0.8329, 0.0585], ["Ga", 0.9991, 0.334, 0.0585], ["N", 0.0, 0.5, 0.0729], ["N", 0.1667, 0.8333, 0.0729], ["N", 0.0, 0.0, 0.0729], ["N", 0.1667, 0.3333, 0.0729], ["N", 0.3333, 0.6667, 0.0729], ["N", 0.3333, 0.1667, 0.0729], ["N", 0.5, 0.5, 0.0729], ["N", 0.6667, 0.8333, 0.0729], ["N", 0.5, 0.0, 0.0729], ["N", 0.6667, 0.3333, 0.0729], ["N", 0.8333, 0.6667, 0.0729], ["N", 0.8333, 0.1667, 0.0729], ["Ga", 0.0, 0.5, 0.117], ["Ga", 0.1667, 0.8333, 0.117], ["Ga", 0.0, 0.0, 0.117], ["Ga", 0.1667, 0.3333, 0.117], ["Ga", 0.3333, 0.6667, 0.117], ["Ga", 0.3333, 0.1667, 0.117], ["Ga", 0.5, 0.5, 0.117], ["Ga", 0.6667, 0.8333, 0.117], ["Ga", 0.5, 0.0, 0.117], ["Ga", 0.6667, 0.3333, 0.117], ["Ga", 0.8333, 0.6667, 0.117], ["Ga", 0.8333, 0.1667, 0.117], ["N", 0.1667, 0.6667, 0.1314], ["N", 0.3333, 1.0, 0.1314], ["N", 0.1667, 0.1667, 0.1314], ["N", 0.3333, 0.5, 0.1314], ["N", 0.5, 0.8333, 0.1314], ["N", 0.5, 0.3333, 0.1314], ["N", 0.6667, 0.6667, 0.1314], ["N", 0.8333, 1.0, 0.1314], ["N", 0.6667, 0.1667, 0.1314], ["N", 0.8333, 0.5, 0.1314], ["N", 0.0, 0.8333, 0.1314], ["N", 1.0, 0.3333, 0.1314], ["Ga", 0.1667, 0.6667, 0.1754], ["Ga", 0.3333, 1.0, 0.1754], ["Ga", 0.1667, 0.1667, 0.1754], ["Ga", 0.3333, 0.5, 0.1754], ["Ga", 0.5, 0.8333, 0.1754], ["Ga", 0.5, 0.3333, 0.1754], ["Ga", 0.6667, 0.6667, 0.1754], ["Ga", 0.8333, 1.0, 0.1754], ["Ga", 0.6667, 0.1667, 0.1754], ["Ga", 0.8333, 0.5, 0.1754], ["Ga", 0.0, 0.8333, 0.1754], ["Ga", 1.0, 0.3333, 0.1754], ["N", 0.0, 0.5, 0.1899], ["N", 0.1667, 0.8333, 0.1899], ["N", 0.0, 0.0, 0.1899], ["N", 0.1667, 0.3333, 0.1899], ["N", 0.3333, 0.6667, 0.1899], ["N", 0.3333, 0.1667, 0.1899], ["N", 0.5, 0.5, 0.1899], ["N", 0.6667, 0.8333, 0.1899], ["N", 0.5, 0.0, 0.1899], ["N", 0.6667, 0.3333, 0.1899], ["N", 0.8333, 0.6667, 0.1899], ["N", 0.8333, 0.1667, 0.1899], ["Ga", 0.0, 0.5, 0.2339], ["Ga", 0.1667, 0.8333, 0.2339], ["Ga", 0.0, 0.0, 0.2339], ["Ga", 0.1667, 0.3333, 0.2339], ["Ga", 0.3333, 0.6667, 0.2339], ["Ga", 0.3333, 0.1667, 0.2339], ["Ga", 0.5, 0.5, 0.2339], ["Ga", 0.6667, 0.8333, 0.2339], ["Ga", 0.5, 0.0, 0.2339], ["Ga", 0.6667, 0.3333, 0.2339], ["Ga", 0.8333, 0.6667, 0.2339], ["Ga", 0.8333, 0.1667, 0.2339], ["N", 0.1667, 0.6667, 0.2483], ["N", 0.3333, 1.0, 0.2483], ["N", 0.1667, 0.1667, 0.2483], ["N", 0.3333, 0.5, 0.2483], ["N", 0.5, 0.8333, 0.2483], ["N", 0.5, 0.3333, 0.2483], ["N", 0.6667, 0.6667, 0.2483], ["N", 0.8333, 1.0, 0.2483], ["N", 0.6667, 0.1667, 0.2483], ["N", 0.8333, 0.5, 0.2483], ["N", 0.0, 0.8333, 0.2483], ["N", 1.0, 0.3333, 0.2483], ["H", 0.3333, 1.0, 0.2713], ["H", 0.1667, 0.1667, 0.2713], ["H", 0.3333, 0.5, 0.2713], ["H", 0.5, 0.8333, 0.2713], ["H", 0.6667, 0.6667, 0.2713], ["H", 0.6667, 0.1667, 0.2713], ["H", 0.8333, 0.5, 0.2713], ["H", 0.0, 0.8333, 0.2713], ["H", 1.0, 0.3333, 0.2713], ["O", 0.8827, 0.4279, 0.8422], ["O", 0.1618, 0.4646, 0.8332], ["O", 0.6358, 0.1497, 0.7196], ["Ti", 0.542, 0.1781, 0.7484], ["Hf", 0.4285, 0.2187, 0.8736], ["Ti", 0.7882, 0.5602, 0.8561], ["O", 0.951, 0.696, 0.8432], ["O", 0.9309, 0.3416, 0.7844], ["Hf", 0.7744, 0.6105, 0.7578], ["N", 0.1861, 0.6689, 0.7236], ["N", 0.4757, 0.0323, 0.7803], ["O", 0.372, 0.4596, 0.7831], ["Hf", 0.4778, 0.6396, 0.7553], ["Hf", 0.994, 0.0831, 0.8834], ["N", 0.4602, 0.801, 0.9013], ["O", 0.594, 0.1132, 0.8831], ["O", 0.3268, 0.4731, 0.728], ["Ti", 0.9875, 0.9443, 0.7438], ["O", 0.8654, 0.0956, 0.805], ["N", 0.4784, 0.4885, 0.9537], ["O", 0.7184, 0.0445, 0.7597], ["O", 0.2361, 0.1686, 0.8953], ["O", 0.829, 0.57, 0.8993], ["N", 0.4888, 0.811, 0.7254], ["Hf", 0.6819, 0.8215, 0.8695], ["O", 0.0664, 0.8653, 0.7193], ["O", 0.5888, 0.9067, 0.8439], ["Hf", 0.2765, 0.3155, 0.9332], ["Hf", 0.7081, 0.6763, 0.6914], ["Hf", 0.0216, 0.5177, 0.756], ["O", 0.8057, 0.7766, 0.7296], ["O", 0.87, 0.6772, 0.672], ["N", 0.0726, 0.1328, 0.7739], ["Ti", 0.0007, 0.5947, 0.917], ["N", 0.3944, 0.3516, 0.8464], ["O", 0.1548, 0.3625, 0.9607], ["Hf", 0.6572, 0.5017, 0.9328], ["Ti", 0.9215, 0.1677, 0.7625], ["Hf", 0.0196, 0.1526, 0.6926], ["N", 0.8908, 0.0428, 0.7275], ["O", 0.4009, 0.0716, 0.8425], ["O", 0.5127, 0.3074, 0.9145], ["Hf", 0.1879, 0.996, 0.9276], ["Ti", 0.7623, 0.3634, 0.8037], ["Hf", 0.5231, 0.5168, 0.8186], ["N", 0.1671, 0.6532, 0.7864], ["O", 0.1626, 0.1277, 0.7215], ["O", 0.2114, 0.9064, 0.7761], ["O", 0.341, 0.4782, 0.9001], ["O", 0.3549, 0.9706, 0.7218], ["N", 0.354, 0.1795, 0.6741], ["O", 0.6552, 0.8105, 0.9568], ["O", 0.4362, 0.2571, 0.7313], ["Ti", 0.3721, 0.8291, 0.6948], ["Ti", 0.5054, 0.3444, 0.692], ["O", 0.7921, 0.9538, 0.9036], ["O", 0.8148, 0.6734, 0.9558], ["Hf", 0.6336, 0.0073, 0.8018], ["O", 0.633, 0.6464, 0.7802], ["O", 0.7831, 0.2973, 0.9127], ["O", 0.4147, 0.5973, 0.8412], ["O", 0.1547, 0.341, 0.6718], ["Ti", 0.0475, 0.6914, 0.6976], ["Ti", 0.2801, 0.4155, 0.8595], ["O", 0.0392, 0.4766, 0.9005], ["Hf", 0.9679, 0.2926, 0.8298], ["Ti", 0.239, 0.0159, 0.6984], ["Ti", 0.8259, 0.8506, 0.9356], ["Hf", 0.194, 0.5017, 0.7006], ["O", 0.3672, 0.2125, 0.7866], ["O", 0.6602, 0.3482, 0.9595], ["O", 0.6789, 0.6509, 0.85], ["O", 0.8727, 0.937, 0.8486], ["O", 0.9989, 0.9207, 0.9068], ["O", 0.6499, 0.3491, 0.6736], ["Ti", 0.3285, 0.0524, 0.8035], ["Ti", 0.0182, 0.0515, 0.8175], ["O", 0.5231, 0.5089, 0.6714], ["O", 0.8798, 0.1982, 0.8687], ["O", 0.9048, 0.5694, 0.7852], ["O", 0.6555, 0.6788, 0.908], ["O", 0.9528, 0.9682, 0.961], ["Hf", 0.9708, 0.3258, 0.9353], ["O", 0.5007, 0.0078, 0.9591], ["N", 0.0982, 0.2029, 0.8429], ["O", 0.0671, 0.2383, 0.9134], ["O", 0.1335, 0.9715, 0.8214], ["O", 0.68, 0.3456, 0.7648], ["O", 0.0351, 0.0125, 0.6699], ["O", 0.6815, 0.4718, 0.8161], ["O", 0.0372, 0.3526, 0.7313], ["Hf", 0.056, 0.761, 0.8046], ["O", 0.6443, 0.3607, 0.8664], ["O", 0.0375, 0.535, 0.6745], ["N", 0.3682, 0.0139, 0.9073], ["O", 0.3498, 0.6854, 0.9588], ["O", 0.1564, 0.7548, 0.9091], ["Hf", 0.2807, 0.2798, 0.7561], ["O", 0.5212, 0.9635, 0.6731], ["Ti", 0.2934, 0.6544, 0.8171], ["Hf", 0.3405, 0.8391, 0.9344], ["Hf", 0.4311, 0.921, 0.8696], ["O", 0.9103, 0.5794, 0.7286], ["O", 0.9341, 0.8142, 0.7777], ["Hf", 0.5849, 0.1739, 0.93], ["O", 0.3321, 0.6606, 0.6722], ["O", 0.9925, 0.5101, 0.9561], ["O", 0.8377, 0.134, 0.6751], ["O", 0.6171, 0.5272, 0.7243], ["O", 0.2844, 0.79, 0.8383], ["O", 0.8179, 0.181, 0.9597], ["O", 0.6852, 0.8343, 0.6757], ["Hf", 0.3324, 0.827, 0.7599], ["Hf", 0.4798, 0.6574, 0.9293], ["N", 0.2018, 0.8468, 0.6742], ["Ti", 0.7541, 0.2722, 0.8702], ["Hf", 0.6833, 0.9999, 0.7106], ["N", 0.2766, 0.1585, 0.9569], ["N", 0.6996, 0.1955, 0.8221], ["O", 0.1918, 0.8618, 0.9602], ["N", 0.4434, 0.7554, 0.7869]]}, "structure_after_r2scan": {"lattice_angstrom": [[9.567, 5.524, 0.0], [-9.567, 5.524, 0.0], [0.0, 0.0, 44.412]], "sites_fractional": [["Ga", 0.0062, 0.5016, 0.6332], ["Ga", 0.1757, 0.834, 0.6318], ["Ga", 0.006, 0.9971, 0.6292], ["Ga", 0.1709, 0.3332, 0.6297], ["Ga", 0.337, 0.665, 0.6305], ["Ga", 0.3378, 0.1655, 0.631], ["Ga", 0.5064, 0.4999, 0.6306], ["Ga", 0.6727, 0.8355, 0.633], ["Ga", 0.5057, 0.9977, 0.6322], ["Ga", 0.6697, 0.3331, 0.6324], ["Ga", 0.8448, 0.667, 0.6308], ["Ga", 0.8356, 0.1626, 0.6335], ["N", 0.1708, 0.6652, 0.6167], ["N", 0.3416, 1.0, 0.6169], ["N", 0.1718, 0.1679, 0.6161], ["N", 0.3389, 0.4994, 0.6172], ["N", 0.5055, 0.8309, 0.6173], ["N", 0.5047, 0.3338, 0.6163], ["N", 0.6751, 0.6691, 0.6181], ["N", 0.8372, 0.9989, 0.6172], ["N", 0.6713, 0.1659, 0.6188], ["N", 0.8385, 0.4974, 0.6178], ["N", 0.0085, 0.8322, 0.6163], ["N", 0.0006, 0.3321, 0.6183], ["Ga", 0.1666, 0.6665, 0.5733], ["Ga", 0.3345, 0.9998, 0.5733], ["Ga", 0.1678, 0.1671, 0.5727], ["Ga", 0.3342, 0.5001, 0.573], ["Ga", 0.5009, 0.8332, 0.5734], ["Ga", 0.5005, 0.3332, 0.5731], ["Ga", 0.6681, 0.6677, 0.5737], ["Ga", 0.8333, 0.9999, 0.5734], ["Ga", 0.6672, 0.1666, 0.574], ["Ga", 0.834, 0.4992, 0.5737], ["Ga", 0.0013, 0.833, 0.5728], ["Ga", 0.9991, 0.3332, 0.5739], ["N", 0.0, 0.5, 0.5589], ["N", 0.1667, 0.8333, 0.5589], ["N", 0.0, 0.0, 0.5589], ["N", 0.1667, 0.3333, 0.5589], ["N", 0.3333, 0.6667, 0.5589], ["N", 0.3333, 0.1667, 0.5589], ["N", 0.5, 0.5, 0.5589], ["N", 0.6667, 0.8333, 0.5589], ["N", 0.5, 0.0, 0.5589], ["N", 0.6667, 0.3333, 0.5589], ["N", 0.8333, 0.6667, 0.5589], ["N", 0.8333, 0.1667, 0.5589], ["Ga", 0.0, 0.5, 0.5148], ["Ga", 0.1667, 0.8333, 0.5148], ["Ga", 0.0, 0.0, 0.5148], ["Ga", 0.1667, 0.3333, 0.5148], ["Ga", 0.3333, 0.6667, 0.5148], ["Ga", 0.3333, 0.1667, 0.5148], ["Ga", 0.5, 0.5, 0.5148], ["Ga", 0.6667, 0.8333, 0.5148], ["Ga", 0.5, 0.0, 0.5148], ["Ga", 0.6667, 0.3333, 0.5148], ["Ga", 0.8333, 0.6667, 0.5148], ["Ga", 0.8333, 0.1667, 0.5148], ["N", 0.1667, 0.6667, 0.5004], ["N", 0.3333, 1.0, 0.5004], ["N", 0.1667, 0.1667, 0.5004], ["N", 0.3333, 0.5, 0.5004], ["N", 0.5, 0.8333, 0.5004], ["N", 0.5, 0.3333, 0.5004], ["N", 0.6667, 0.6667, 0.5004], ["N", 0.8333, 1.0, 0.5004], ["N", 0.6667, 0.1667, 0.5004], ["N", 0.8333, 0.5, 0.5004], ["N", 0.0, 0.8333, 0.5004], ["N", 1.0, 0.3333, 0.5004], ["Ga", 0.1667, 0.6667, 0.4563], ["Ga", 0.3333, 1.0, 0.4563], ["Ga", 0.1667, 0.1667, 0.4563], ["Ga", 0.3333, 0.5, 0.4563], ["Ga", 0.5, 0.8333, 0.4563], ["Ga", 0.5, 0.3333, 0.4563], ["Ga", 0.6667, 0.6667, 0.4563], ["Ga", 0.8333, 1.0, 0.4563], ["Ga", 0.6667, 0.1667, 0.4563], ["Ga", 0.8333, 0.5, 0.4563], ["Ga", 0.0, 0.8333, 0.4563], ["Ga", 1.0, 0.3333, 0.4563], ["N", 0.0, 0.5, 0.4419], ["N", 0.1667, 0.8333, 0.4419], ["N", 0.0, 0.0, 0.4419], ["N", 0.1667, 0.3333, 0.4419], ["N", 0.3333, 0.6667, 0.4419], ["N", 0.3333, 0.1667, 0.4419], ["N", 0.5, 0.5, 0.4419], ["N", 0.6667, 0.8333, 0.4419], ["N", 0.5, 0.0, 0.4419], ["N", 0.6667, 0.3333, 0.4419], ["N", 0.8333, 0.6667, 0.4419], ["N", 0.8333, 0.1667, 0.4419], ["Ga", 0.0, 0.5, 0.3978], ["Ga", 0.1667, 0.8333, 0.3978], ["Ga", 0.0, 0.0, 0.3978], ["Ga", 0.1667, 0.3333, 0.3978], ["Ga", 0.3333, 0.6667, 0.3978], ["Ga", 0.3333, 0.1667, 0.3978], ["Ga", 0.5, 0.5, 0.3978], ["Ga", 0.6667, 0.8333, 0.3978], ["Ga", 0.5, 0.0, 0.3978], ["Ga", 0.6667, 0.3333, 0.3978], ["Ga", 0.8333, 0.6667, 0.3978], ["Ga", 0.8333, 0.1667, 0.3978], ["N", 0.1667, 0.6667, 0.3834], ["N", 0.3333, 1.0, 0.3834], ["N", 0.1667, 0.1667, 0.3834], ["N", 0.3333, 0.5, 0.3834], ["N", 0.5, 0.8333, 0.3834], ["N", 0.5, 0.3333, 0.3834], ["N", 0.6667, 0.6667, 0.3834], ["N", 0.8333, 1.0, 0.3834], ["N", 0.6667, 0.1667, 0.3834], ["N", 0.8333, 0.5, 0.3834], ["N", 0.0, 0.8333, 0.3834], ["N", 1.0, 0.3333, 0.3834], ["H", 0.3333, 1.0, 0.3605], ["H", 0.1667, 0.1667, 0.3605], ["H", 0.3333, 0.5, 0.3605], ["H", 0.5, 0.8333, 0.3605], ["H", 0.6667, 0.6667, 0.3605], ["H", 0.6667, 0.1667, 0.3605], ["H", 0.8333, 0.5, 0.3605], ["H", 0.0, 0.8333, 0.3605], ["H", 1.0, 0.3333, 0.3605], ["Ga", 0.9952, 0.5035, 0.9992], ["Ga", 0.1666, 0.8385, 0.0017], ["Ga", 0.9928, 0.0001, 0.0015], ["Ga", 0.1601, 0.3362, 0.002], ["Ga", 0.3305, 0.6659, 0.0014], ["Ga", 0.3215, 0.164, 0.9978], ["Ga", 0.4922, 0.4962, 0.9975], ["Ga", 0.6609, 0.8316, 0.999], ["Ga", 0.4975, 0.0024, 0.0016], ["Ga", 0.6611, 0.3341, 0.0012], ["Ga", 0.8287, 0.669, 0.9989], ["Ga", 0.8266, 0.1664, 0.0007], ["N", 0.1633, 0.6674, 0.0141], ["N", 0.3324, 0.0048, 0.0152], ["N", 0.1577, 0.1672, 0.0151], ["N", 0.331, 0.5008, 0.0149], ["N", 0.4973, 0.8346, 0.0145], ["N", 0.4912, 0.3307, 0.0138], ["N", 0.6605, 0.6642, 0.0136], ["N", 0.8245, 0.9987, 0.0148], ["N", 0.6621, 0.1688, 0.0152], ["N", 0.8298, 0.5033, 0.0138], ["N", 0.996, 0.8327, 0.0144], ["N", 0.9932, 0.3368, 0.0148], ["Ga", 0.166, 0.6663, 0.0583], ["Ga", 0.3337, 0.0017, 0.0586], ["Ga", 0.1661, 0.1667, 0.0586], ["Ga", 0.3341, 0.5001, 0.0585], ["Ga", 0.5005, 0.8338, 0.0584], ["Ga", 0.4979, 0.3329, 0.0577], ["Ga", 0.6655, 0.6659, 0.0577], ["Ga", 0.8318, 0.9996, 0.0584], ["Ga", 0.6662, 0.1671, 0.0588], ["Ga", 0.8332, 0.5009, 0.0581], ["Ga", 0.999, 0.8327, 0.0584], ["Ga", 0.9991, 0.334, 0.0585], ["N", 0.0, 0.5, 0.0729], ["N", 0.1667, 0.8333, 0.0729], ["N", 0.0, 0.0, 0.0729], ["N", 0.1667, 0.3333, 0.0729], ["N", 0.3333, 0.6667, 0.0729], ["N", 0.3333, 0.1667, 0.0729], ["N", 0.5, 0.5, 0.0729], ["N", 0.6667, 0.8333, 0.0729], ["N", 0.5, 0.0, 0.0729], ["N", 0.6667, 0.3333, 0.0729], ["N", 0.8333, 0.6667, 0.0729], ["N", 0.8333, 0.1667, 0.0729], ["Ga", 0.0, 0.5, 0.117], ["Ga", 0.1667, 0.8333, 0.117], ["Ga", 0.0, 0.0, 0.117], ["Ga", 0.1667, 0.3333, 0.117], ["Ga", 0.3333, 0.6667, 0.117], ["Ga", 0.3333, 0.1667, 0.117], ["Ga", 0.5, 0.5, 0.117], ["Ga", 0.6667, 0.8333, 0.117], ["Ga", 0.5, 0.0, 0.117], ["Ga", 0.6667, 0.3333, 0.117], ["Ga", 0.8333, 0.6667, 0.117], ["Ga", 0.8333, 0.1667, 0.117], ["N", 0.1667, 0.6667, 0.1314], ["N", 0.3333, 1.0, 0.1314], ["N", 0.1667, 0.1667, 0.1314], ["N", 0.3333, 0.5, 0.1314], ["N", 0.5, 0.8333, 0.1314], ["N", 0.5, 0.3333, 0.1314], ["N", 0.6667, 0.6667, 0.1314], ["N", 0.8333, 1.0, 0.1314], ["N", 0.6667, 0.1667, 0.1314], ["N", 0.8333, 0.5, 0.1314], ["N", 0.0, 0.8333, 0.1314], ["N", 1.0, 0.3333, 0.1314], ["Ga", 0.1667, 0.6667, 0.1754], ["Ga", 0.3333, 1.0, 0.1754], ["Ga", 0.1667, 0.1667, 0.1754], ["Ga", 0.3333, 0.5, 0.1754], ["Ga", 0.5, 0.8333, 0.1754], ["Ga", 0.5, 0.3333, 0.1754], ["Ga", 0.6667, 0.6667, 0.1754], ["Ga", 0.8333, 1.0, 0.1754], ["Ga", 0.6667, 0.1667, 0.1754], ["Ga", 0.8333, 0.5, 0.1754], ["Ga", 0.0, 0.8333, 0.1754], ["Ga", 1.0, 0.3333, 0.1754], ["N", 0.0, 0.5, 0.1899], ["N", 0.1667, 0.8333, 0.1899], ["N", 0.0, 0.0, 0.1899], ["N", 0.1667, 0.3333, 0.1899], ["N", 0.3333, 0.6667, 0.1899], ["N", 0.3333, 0.1667, 0.1899], ["N", 0.5, 0.5, 0.1899], ["N", 0.6667, 0.8333, 0.1899], ["N", 0.5, 0.0, 0.1899], ["N", 0.6667, 0.3333, 0.1899], ["N", 0.8333, 0.6667, 0.1899], ["N", 0.8333, 0.1667, 0.1899], ["Ga", 0.0, 0.5, 0.2339], ["Ga", 0.1667, 0.8333, 0.2339], ["Ga", 0.0, 0.0, 0.2339], ["Ga", 0.1667, 0.3333, 0.2339], ["Ga", 0.3333, 0.6667, 0.2339], ["Ga", 0.3333, 0.1667, 0.2339], ["Ga", 0.5, 0.5, 0.2339], ["Ga", 0.6667, 0.8333, 0.2339], ["Ga", 0.5, 0.0, 0.2339], ["Ga", 0.6667, 0.3333, 0.2339], ["Ga", 0.8333, 0.6667, 0.2339], ["Ga", 0.8333, 0.1667, 0.2339], ["N", 0.1667, 0.6667, 0.2483], ["N", 0.3333, 1.0, 0.2483], ["N", 0.1667, 0.1667, 0.2483], ["N", 0.3333, 0.5, 0.2483], ["N", 0.5, 0.8333, 0.2483], ["N", 0.5, 0.3333, 0.2483], ["N", 0.6667, 0.6667, 0.2483], ["N", 0.8333, 1.0, 0.2483], ["N", 0.6667, 0.1667, 0.2483], ["N", 0.8333, 0.5, 0.2483], ["N", 0.0, 0.8333, 0.2483], ["N", 1.0, 0.3333, 0.2483], ["H", 0.3333, 1.0, 0.2713], ["H", 0.1667, 0.1667, 0.2713], ["H", 0.3333, 0.5, 0.2713], ["H", 0.5, 0.8333, 0.2713], ["H", 0.6667, 0.6667, 0.2713], ["H", 0.6667, 0.1667, 0.2713], ["H", 0.8333, 0.5, 0.2713], ["H", 0.0, 0.8333, 0.2713], ["H", 1.0, 0.3333, 0.2713], ["O", 0.8792, 0.4162, 0.8431], ["O", 0.163, 0.4565, 0.8335], ["O", 0.6342, 0.1404, 0.72], ["Ti", 0.5364, 0.1663, 0.7487], ["Hf", 0.4214, 0.2095, 0.8738], ["Ti", 0.7913, 0.5426, 0.8564], ["O", 0.954, 0.6853, 0.8449], ["O", 0.9313, 0.3362, 0.7852], ["Hf", 0.7894, 0.6389, 0.7605], ["N", 0.1787, 0.6614, 0.724], ["N", 0.4783, 0.0216, 0.7804], ["O", 0.3851, 0.4512, 0.7831], ["Hf", 0.484, 0.6263, 0.7553], ["Hf", 0.9918, 0.0752, 0.8835], ["N", 0.4444, 0.7854, 0.9017], ["O", 0.6046, 0.0882, 0.8855], ["O", 0.3205, 0.465, 0.7291], ["Ti", 0.9987, 0.9534, 0.7438], ["O", 0.8672, 0.086, 0.8046], ["N", 0.4737, 0.4813, 0.9542], ["O", 0.7203, 0.0339, 0.7596], ["O", 0.2285, 0.1544, 0.8957], ["O", 0.8233, 0.5579, 0.8996], ["N", 0.4871, 0.8044, 0.7251], ["Hf", 0.6857, 0.8094, 0.8687], ["O", 0.0734, 0.8631, 0.7203], ["O", 0.5883, 0.8924, 0.844], ["Hf", 0.2718, 0.3059, 0.9336], ["Hf", 0.707, 0.6777, 0.693], ["Hf", 0.0129, 0.5114, 0.7564], ["O", 0.822, 0.7907, 0.7293], ["O", 0.8638, 0.672, 0.6728], ["N", 0.0775, 0.1329, 0.7736], ["Ti", 0.9984, 0.5914, 0.9174], ["N", 0.3919, 0.3446, 0.8471], ["O", 0.1536, 0.3575, 0.9608], ["Hf", 0.6516, 0.4925, 0.9326], ["Ti", 0.9224, 0.1636, 0.7628], ["Hf", 0.0223, 0.1512, 0.6923], ["N", 0.8968, 0.0458, 0.7276], ["O", 0.4079, 0.0675, 0.843], ["O", 0.5074, 0.3001, 0.9146], ["Hf", 0.1837, 0.9848, 0.9267], ["Ti", 0.7601, 0.3477, 0.804], ["Hf", 0.5292, 0.5088, 0.8198], ["N", 0.1651, 0.64, 0.7864], ["O", 0.1658, 0.1241, 0.7212], ["O", 0.2147, 0.8949, 0.7774], ["O", 0.34, 0.4704, 0.9006], ["O", 0.3546, 0.9667, 0.7221], ["N", 0.3476, 0.1694, 0.6731], ["O", 0.6505, 0.8049, 0.957], ["O", 0.4457, 0.2635, 0.7298], ["Ti", 0.3754, 0.8245, 0.6948], ["Ti", 0.4977, 0.3256, 0.6897], ["O", 0.788, 0.9438, 0.9029], ["O", 0.8095, 0.6642, 0.9561], ["Hf", 0.6337, 0.9918, 0.8015], ["O", 0.6424, 0.6554, 0.7847], ["O", 0.7843, 0.2924, 0.9124], ["O", 0.4189, 0.5921, 0.8412], ["O", 0.1572, 0.3393, 0.6719], ["Ti", 0.0435, 0.6835, 0.6987], ["Ti", 0.2851, 0.4175, 0.8599], ["O", 0.0465, 0.4793, 0.9014], ["Hf", 0.9702, 0.2831, 0.83], ["Ti", 0.2356, 0.0013, 0.6984], ["Ti", 0.8205, 0.8421, 0.9354], ["Hf", 0.1897, 0.4962, 0.7015], ["O", 0.3695, 0.1973, 0.7841], ["O", 0.6577, 0.3416, 0.9595], ["O", 0.6815, 0.6345, 0.8516], ["O", 0.8735, 0.9256, 0.8482], ["O", 0.9918, 0.9098, 0.9074], ["O", 0.6491, 0.3352, 0.6734], ["Ti", 0.3332, 0.0427, 0.8038], ["Ti", 0.0196, 0.041, 0.8173], ["O", 0.5295, 0.5031, 0.6725], ["O", 0.8878, 0.1938, 0.8692], ["O", 0.9037, 0.5713, 0.7862], ["O", 0.6523, 0.6722, 0.9087], ["O", 0.9437, 0.9581, 0.9616], ["Hf", 0.969, 0.3212, 0.9347], ["O", 0.5006, 0.0037, 0.9592], ["N", 0.0971, 0.1905, 0.8424], ["O", 0.0628, 0.2279, 0.9141], ["O", 0.1399, 0.965, 0.8223], ["O", 0.6786, 0.3214, 0.7658], ["O", 0.0305, 0.0068, 0.67], ["O", 0.6771, 0.4527, 0.8172], ["O", 0.0326, 0.3504, 0.731], ["Hf", 0.0645, 0.753, 0.8071], ["O", 0.6383, 0.3377, 0.8671], ["O", 0.0334, 0.5295, 0.6749], ["N", 0.3729, 0.0116, 0.9071], ["O", 0.3488, 0.6822, 0.9595], ["O", 0.1499, 0.7583, 0.9105], ["Hf", 0.2856, 0.2753, 0.7555], ["O", 0.5208, 0.96, 0.6732], ["Ti", 0.2942, 0.6475, 0.8167], ["Hf", 0.3389, 0.8341, 0.9346], ["Hf", 0.4324, 0.9116, 0.8693], ["O", 0.9035, 0.5793, 0.7294], ["O", 0.9451, 0.8248, 0.7792], ["Hf", 0.5842, 0.1661, 0.9293], ["O", 0.3293, 0.6553, 0.6725], ["O", 0.9899, 0.5056, 0.9564], ["O", 0.8395, 0.1313, 0.6751], ["O", 0.6108, 0.5611, 0.7304], ["O", 0.2794, 0.7836, 0.8371], ["O", 0.819, 0.1794, 0.9601], ["O", 0.6852, 0.8306, 0.6756], ["Hf", 0.3327, 0.8159, 0.76], ["Hf", 0.4757, 0.6507, 0.9295], ["N", 0.1986, 0.8398, 0.6742], ["Ti", 0.7479, 0.2516, 0.8699], ["Hf", 0.6854, 0.9966, 0.7109], ["N", 0.2692, 0.1474, 0.957], ["N", 0.7021, 0.1813, 0.8231], ["O", 0.1924, 0.8585, 0.9609], ["N", 0.4443, 0.7485, 0.7871]]}, "definitions": "The barrier for holes is the channel's valence edge less the insulator's, and that for electrons is the insulator's conduction edge less the channel's. By our own rule, the glass's valence edge passes over one filled level for every 20 anions, which in oxides usually puts it 0.2 to 0.7 eV under the highest, and with nitrogen can put it further. Its conduction edge passes over up to as many empty levels that are spread over fewer than ten atoms.", "run_times": ["r²SCAN and HSE06 on the channel's crystal (4 atoms): 11 s on 16 vCPUs (Intel Xeon).", "melt, quench and vibrations of the glass with PET-MAD, 6 runs (104 atoms): 2,170 to 2,314 s each on 4 vCPUs (AMD EPYC).", "r²SCAN relaxation of the glass in the DFT code, 6 runs (104 atoms): 270 to 651 s each on 16 vCPUs (AMD EPYC, Intel Xeon).", "levels of the glass in the DFT code, once with HSE06 and twice with dielectric-dependent PBE0, 6 runs (104 atoms): 491 to 787 s each on 16 vCPUs (AMD EPYC).", "melt and quench of the insulator on the channel with PET-MAD, 10 runs (289 atoms): 822 to 1,958 s each on 16 vCPUs (AMD EPYC, Intel Xeon).", "r²SCAN relaxation of the stack in the DFT code, 10 runs (379 atoms): 500 to 854 s each on 16 vCPUs (AMD EPYC, Intel Xeon)."]}